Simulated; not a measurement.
{"formula": "C15H14BrNO", "space_group": "P1", "property": "electric field gradients and quadrupole couplings", "method": {"name": "r²SCAN+rVV10", "program": "dft", "known_error": "In our tests on 74 crystals, 83 quadrupole couplings of various elements lay typically 10% from the measured ones, and within 25% four times in five, though small ones can be far off."}, "notes": ["The gradients are for atoms at rest. Vzz is the tensor's principal value of largest size. A coupling is the size of eQVzz/h, for the isotope's tabulated quadrupole moment Q (Stone, IAEA, INDC(NDS)-0833, 2021). A site's number counts its element's sites in the structure's order.", "Our tests had no ²H, and no ¹⁴N in a molecule. Where water or a CH₃, NH₃ or NH₄ group turns, a measured coupling is an average, and can be far smaller.", "The remaining notes are on the crystal's structure and ground state.", "In a crystal of molecules, the gap in r²SCAN+rVV10 was typically 35 to 45% narrower than by G₀W₀ in our tests."], "values": {"sites": {"C1": {"Vzz_1e21_V_per_m2": 3.23, "asymmetry": 0.07}, "C2": {"Vzz_1e21_V_per_m2": 0.65, "asymmetry": 0.29}, "C3": {"Vzz_1e21_V_per_m2": 2.73, "asymmetry": 0.04}, "C4": {"Vzz_1e21_V_per_m2": 2.6, "asymmetry": 0.27}, "C5": {"Vzz_1e21_V_per_m2": -3.49, "asymmetry": 0.11}, "C6": {"Vzz_1e21_V_per_m2": 2.06, "asymmetry": 0.22}, "C7": {"Vzz_1e21_V_per_m2": 2.68, "asymmetry": 0.24}, "C8": {"Vzz_1e21_V_per_m2": 3.0, "asymmetry": 0.08}, "C9": {"Vzz_1e21_V_per_m2": 2.99, "asymmetry": 0.13}, "C10": {"Vzz_1e21_V_per_m2": 3.08, "asymmetry": 0.13}, "C11": {"Vzz_1e21_V_per_m2": 4.56, "asymmetry": 0.08}, "C12": {"Vzz_1e21_V_per_m2": -2.21, "asymmetry": 0.36}, "C13": {"Vzz_1e21_V_per_m2": 2.74, "asymmetry": 0.27}, "C14": {"Vzz_1e21_V_per_m2": -3.58, "asymmetry": 0.56}, "C15": {"Vzz_1e21_V_per_m2": 2.25, "asymmetry": 0.28}, "C16": {"Vzz_1e21_V_per_m2": 0.69, "asymmetry": 0.35}, "C17": {"Vzz_1e21_V_per_m2": 3.32, "asymmetry": 0.12}, "C18": {"Vzz_1e21_V_per_m2": 2.65, "asymmetry": 0.27}, "C19": {"Vzz_1e21_V_per_m2": 2.72, "asymmetry": 0.08}, "C20": {"Vzz_1e21_V_per_m2": -3.58, "asymmetry": 0.07}, "C21": {"Vzz_1e21_V_per_m2": 2.63, "asymmetry": 0.27}, "C22": {"Vzz_1e21_V_per_m2": 2.16, "asymmetry": 0.25}, "C23": {"Vzz_1e21_V_per_m2": 2.99, "asymmetry": 0.11}, "C24": {"Vzz_1e21_V_per_m2": 3.07, "asymmetry": 0.14}, "C25": {"Vzz_1e21_V_per_m2": 2.71, "asymmetry": 0.28}, "C26": {"Vzz_1e21_V_per_m2": 3.04, "asymmetry": 0.13}, "C27": {"Vzz_1e21_V_per_m2": -2.21, "asymmetry": 0.47}, "C28": {"Vzz_1e21_V_per_m2": -3.56, "asymmetry": 0.64}, "C29": {"Vzz_1e21_V_per_m2": 4.52, "asymmetry": 0.09}, "C30": {"Vzz_1e21_V_per_m2": 2.12, "asymmetry": 0.33}, "H1": {"Vzz_1e21_V_per_m2": 2.85, "asymmetry": 0.07, "isotope": "2H", "quadrupole_coupling_size_MHz": 0.197, "highest_NQR_line_MHz": 0.151}, "H2": {"Vzz_1e21_V_per_m2": 2.83, "asymmetry": 0.08, "isotope": "2H", "quadrupole_coupling_size_MHz": 0.195, "highest_NQR_line_MHz": 0.15}, "H3": {"Vzz_1e21_V_per_m2": 2.84, "asymmetry": 0.04, "isotope": "2H", "quadrupole_coupling_size_MHz": 0.196, "highest_NQR_line_MHz": 0.149}, "H4": {"Vzz_1e21_V_per_m2": 2.92, "asymmetry": 0.09, "isotope": "2H", "quadrupole_coupling_size_MHz": 0.202, "highest_NQR_line_MHz": 0.156}, "H5": {"Vzz_1e21_V_per_m2": 2.86, "asymmetry": 0.05, "isotope": "2H", "quadrupole_coupling_size_MHz": 0.197, "highest_NQR_line_MHz": 0.15}, "H6": {"Vzz_1e21_V_per_m2": 2.64, "asymmetry": 0.07, "isotope": "2H", "quadrupole_coupling_size_MHz": 0.182, "highest_NQR_line_MHz": 0.14}, "H7": {"Vzz_1e21_V_per_m2": 2.85, "asymmetry": 0.06, "isotope": "2H", "quadrupole_coupling_size_MHz": 0.197, "highest_NQR_line_MHz": 0.151}, "H8": {"Vzz_1e21_V_per_m2": 2.82, "asymmetry": 0.07, "isotope": "2H", "quadrupole_coupling_size_MHz": 0.195, "highest_NQR_line_MHz": 0.15}, "H9": {"Vzz_1e21_V_per_m2": 2.8, "asymmetry": 0.04, "isotope": "2H", "quadrupole_coupling_size_MHz": 0.194, "highest_NQR_line_MHz": 0.147}, "H10": {"Vzz_1e21_V_per_m2": 2.86, "asymmetry": 0.07, "isotope": "2H", "quadrupole_coupling_size_MHz": 0.198, "highest_NQR_line_MHz": 0.152}, "H11": {"Vzz_1e21_V_per_m2": 2.61, "asymmetry": 0.08, "isotope": "2H", "quadrupole_coupling_size_MHz": 0.18, "highest_NQR_line_MHz": 0.138}, "H12": {"Vzz_1e21_V_per_m2": 2.55, "asymmetry": 0.06, "isotope": "2H", "quadrupole_coupling_size_MHz": 0.176, "highest_NQR_line_MHz": 0.135}, "H13": {"Vzz_1e21_V_per_m2": 2.84, "asymmetry": 0.03, "isotope": "2H", "quadrupole_coupling_size_MHz": 0.196, "highest_NQR_line_MHz": 0.149}, "H14": {"Vzz_1e21_V_per_m2": 2.8, "asymmetry": 0.03, "isotope": "2H", "quadrupole_coupling_size_MHz": 0.194, "highest_NQR_line_MHz": 0.147}, "H15": {"Vzz_1e21_V_per_m2": 2.78, "asymmetry": 0.03, "isotope": "2H", "quadrupole_coupling_size_MHz": 0.192, "highest_NQR_line_MHz": 0.145}, "H16": {"Vzz_1e21_V_per_m2": 2.79, "asymmetry": 0.07, "isotope": "2H", "quadrupole_coupling_size_MHz": 0.192, "highest_NQR_line_MHz": 0.148}, "H17": {"Vzz_1e21_V_per_m2": 2.88, "asymmetry": 0.07, "isotope": "2H", "quadrupole_coupling_size_MHz": 0.199, "highest_NQR_line_MHz": 0.153}, "H18": {"Vzz_1e21_V_per_m2": 2.85, "asymmetry": 0.06, "isotope": "2H", "quadrupole_coupling_size_MHz": 0.197, "highest_NQR_line_MHz": 0.151}, "H19": {"Vzz_1e21_V_per_m2": 2.86, "asymmetry": 0.07, "isotope": "2H", "quadrupole_coupling_size_MHz": 0.197, "highest_NQR_line_MHz": 0.151}, "H20": {"Vzz_1e21_V_per_m2": 2.88, "asymmetry": 0.09, "isotope": "2H", "quadrupole_coupling_size_MHz": 0.199, "highest_NQR_line_MHz": 0.154}, "H21": {"Vzz_1e21_V_per_m2": 2.85, "asymmetry": 0.05, "isotope": "2H", "quadrupole_coupling_size_MHz": 0.197, "highest_NQR_line_MHz": 0.15}, "H22": {"Vzz_1e21_V_per_m2": 2.6, "asymmetry": 0.07, "isotope": "2H", "quadrupole_coupling_size_MHz": 0.179, "highest_NQR_line_MHz": 0.138}, "H23": {"Vzz_1e21_V_per_m2": 2.63, "asymmetry": 0.07, "isotope": "2H", "quadrupole_coupling_size_MHz": 0.182, "highest_NQR_line_MHz": 0.139}, "H24": {"Vzz_1e21_V_per_m2": 2.79, "asymmetry": 0.03, "isotope": "2H", "quadrupole_coupling_size_MHz": 0.193, "highest_NQR_line_MHz": 0.146}, "H25": {"Vzz_1e21_V_per_m2": 2.84, "asymmetry": 0.03, "isotope": "2H", "quadrupole_coupling_size_MHz": 0.196, "highest_NQR_line_MHz": 0.149}, "H26": {"Vzz_1e21_V_per_m2": 2.55, "asymmetry": 0.07, "isotope": "2H", "quadrupole_coupling_size_MHz": 0.176, "highest_NQR_line_MHz": 0.135}, "H27": {"Vzz_1e21_V_per_m2": 2.89, "asymmetry": 0.07, "isotope": "2H", "quadrupole_coupling_size_MHz": 0.2, "highest_NQR_line_MHz": 0.154}, "H28": {"Vzz_1e21_V_per_m2": 2.83, "asymmetry": 0.03, "isotope": "2H", "quadrupole_coupling_size_MHz": 0.196, "highest_NQR_line_MHz": 0.148}, "O1": {"Vzz_1e21_V_per_m2": 16.7, "asymmetry": 0.7, "isotope": "17O", "quadrupole_coupling_size_MHz": 10.3, "highest_NQR_line_MHz": 2.87}, "O2": {"Vzz_1e21_V_per_m2": 16.7, "asymmetry": 0.72, "isotope": "17O", "quadrupole_coupling_size_MHz": 10.3, "highest_NQR_line_MHz": 2.86}, "N1": {"Vzz_1e21_V_per_m2": -9.75, "asymmetry": 0.27, "isotope": "14N", "quadrupole_coupling_size_MHz": 4.82, "highest_NQR_line_MHz": 3.94}, "N2": {"Vzz_1e21_V_per_m2": -9.77, "asymmetry": 0.26, "isotope": "14N", "quadrupole_coupling_size_MHz": 4.83, "highest_NQR_line_MHz": 3.93}, "Br1": {"Vzz_1e21_V_per_m2": 73.0, "asymmetry": 0.13, "Vzz_axis": "towards a neighbouring C", "isotope": "79Br", "quadrupole_coupling_size_MHz": 545, "highest_NQR_line_MHz": 273}, "Br2": {"Vzz_1e21_V_per_m2": 72.6, "asymmetry": 0.12, "Vzz_axis": "towards a neighbouring C", "isotope": "79Br", "quadrupole_coupling_size_MHz": 542, "highest_NQR_line_MHz": 271}}}, "structure": {"cell": {"a": 7.862, "b": 8.359, "c": 10.155, "alpha": 86.48, "beta": 83.74, "gamma": 70.1}, "sites": [["C", "1a", 0, 0, 0], ["C", "1a", 0.0192, 0.12, 0.557], ["C", "1a", 0.0346, 0.6016, 0.1678], ["C", "1a", 0.105, 0.7608, 0.7999], ["C", "1a", 0.1309, 0.6139, 0.3836], ["C", "1a", 0.1487, 0.6405, 0.2462], ["C", "1a", 0.1845, 0.9084, 0.9694], ["C", "1a", 0.2349, 0.7891, 0.869], ["C", "1a", 0.3233, 0.9352, 0.0406], ["C", "1a", 0.3461, 0.1898, 0.3027], ["C", "1a", 0.3725, 0.7162, 0.4132], ["C", "1a", 0.4092, 0.0552, 0.2141], ["C", "1a", 0.4044, 0.3457, 0.9672], ["C", "1a", 0.4386, 0.3212, 0.8313], ["C", "1a", 0.4616, 0.225, 0.3806], ["C", "1a", 0.4712, 0.7409, 0.5253], ["C", "1a", 0.5244, 0.394, 0.032], ["C", "1a", 0.5905, 0.3423, 0.7592], ["C", "1a", 0.5926, 0.9539, 0.2089], ["C", "1a", 0.6449, 0.1237, 0.3734], ["C", "1a", 0.6778, 0.4186, 0.9622], ["C", "1a", 0.71, 0.9874, 0.2871], ["C", "1a", 0.7092, 0.3916, 0.8258], ["C", "1a", 0.8074, 0.4647, 0.0308], ["C", "1a", 0.8691, 0.9744, 0.9316], ["C", "1a", 0.8818, 0.5145, 0.3624], ["C", "1a", 0.901, 0.5355, 0.2241], ["C", "1a", 0.9234, 0.8549, 0.8324], ["C", "1a", 0.9367, 0.0602, 0.4511], ["C", "1a", 0.9947, 0.5524, 0.4411], ["H", "1a", 0.0487, 0.6271, 0.0619], ["H", "1a", 0.1447, 0.6701, 0.721], ["H", "1a", 0.1642, 0.0481, 0.5529], ["H", "1a", 0.2492, 0.6929, 0.1998], ["H", "1a", 0.2035, 0.267, 0.3076], ["H", "1a", 0.3053, 0.8374, 0.3629], ["H", "1a", 0.2871, 0.3249, 0.0216], ["H", "1a", 0.3777, 0.717, 0.8449], ["H", "1a", 0.3782, 0.8264, 0.5986], ["H", "1a", 0.4123, 0.3291, 0.449], ["H", "1a", 0.4646, 0.8685, 0.0024], ["H", "1a", 0.4663, 0.6303, 0.3395], ["H", "1a", 0.5023, 0.4102, 0.1382], ["H", "1a", 0.538, 0.6197, 0.5753], ["H", "1a", 0.5743, 0.7958, 0.4855], ["H", "1a", 0.6174, 0.3169, 0.6543], ["H", "1a", 0.6455, 0.8445, 0.1458], ["H", "1a", 0.7267, 0.0469, 0.9543], ["H", "1a", 0.8296, 0.4073, 0.7716], ["H", "1a", 0.8504, 0.9054, 0.2813], ["H", "1a", 0.7779, 0.4638, 0.4056], ["H", "1a", 0.9308, 0.4683, 0.9701], ["H", "1a", 0.9462, 0.9273, 0.4697], ["H", "1a", 0.9566, 0.1013, 0.6553], ["H", "1a", 0.961, 0.0922, 0.0778], ["H", "1a", 1.0038, 0.0722, 0.3521], ["H", "1a", 0.9805, 0.5359, 0.548], ["H", "1a", 1.0041, 0.254, 0.5411], ["O", "1a", 0.2371, 0.6448, 0.4683], ["O", "1a", 0.7486, 0.1642, 0.4548], ["N", "1a", 0.2796, 0.031, 0.1414], ["N", "1a", 0.7787, 0.4933, 0.1551], ["Br", "1a", 0.2739, 0.2542, 0.7429], ["Br", "1a", 0.7421, 0.8268, 0.7357]], "relaxed_in": "r²SCAN+rVV10", "starting_structure": "a measured one from the Crystallography Open Database"}, "ground_state": {"method": "r²SCAN+rVV10", "program": "dft", "energy_above_hull_meV_per_atom": 235, "magnetic_order": "none"}, "notes_on_the_results": {"notes": ["By Löwdin's projections, Br1's p orbital along the axis of Vzz holds 1.20 electrons, and the two across it 1.94 each on average; Br2's p orbital along the axis of Vzz holds 1.21 electrons, and the two across it 1.94 each on average. These counts move charge from anions to cations, so they compare only between sites with like neighbours, and to about 0.03 electron. In our tests such counts followed large changes of a gradient, but not always those of about 10%.", "The remaining notes are on the crystal's structure and ground state.", "Its volume ends 7% smaller than in the measured structure from which it began. The calculation leaves out thermal and zero-point expansion."]}, "run_times": {"this_property": ["r²SCAN+rVV10 single point with electric field gradients (64 atoms, 75 k-points): 47 s on 16 vCPUs (AMD EPYC).", "r²SCAN+rVV10 single point (64 atoms, 75 k-points): 1.7 min on 16 vCPUs (Intel Xeon).", "Together these used 39 vCPU-minutes."]}}